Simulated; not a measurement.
{"formula": "Cs3SbF8", "space_group": "P6_3mc", "property": "spin–orbit splittings at the band edges", "method": {"name": "r²SCAN with spin–orbit coupling", "program": "dft", "known_error": "In our tests on 11 semiconductors with no atom heavier than tellurium, r²SCAN's split-off energies were typically 5% under the measured ones (in Carrier and Wei, arXiv:cond-mat/0403409), while its gaps are usually too narrow, and its spin splittings have had only one test against measurement (Sakano et al., arXiv:1205.3005)."}, "notes": ["The bands, and so the gap, were made self-consistent with spin–orbit coupling, with no atom moved.", "The remaining notes are on the crystal's structure and ground state.", "The gap of a halide in r²SCAN is typically 25 to 35% too narrow, by our tests."], "values": {"r²SCAN_gap_without_the_coupling_eV": 3.73, "r²SCAN_gap_with_the_coupling_eV": 3.72, "valence_top_at": "Γ", "conduction_bottom_at": "Γ", "valence_spin_splitting_meV": 0, "valence_spin_splitting_coefficient_α_eV_Å": "under 0.05", "conduction_spin_splitting_meV": 0, "conduction_spin_splitting_coefficient_α_eV_Å": "under 0.05"}, "structure": {"cell": {"a": 8.938, "c": 6.982}, "sites": [["Cs", "6c", 0.1589, 0.8411, 0], ["Sb", "2b", "1/3", "2/3", 0.4963], ["F", "2a", 0, 0, 0.2542], ["F", "2b", "1/3", "2/3", 0.7818], ["F", "6c", 0.2117, 0.7883, 0.5733], ["F", "6c", 0.4306, 0.5694, 0.3173]], "relaxed_in": "r²SCAN", "starting_structure": "a guess, made by putting other elements into another crystal's structure, and relaxing or resizing it with learned potentials"}, "ground_state": {"method": "r²SCAN", "program": "dft", "energy_above_hull_meV_per_atom": 0, "magnetic_order": "none"}, "notes_on_the_results": {"notes": ["Without the coupling, neither edge is a threefold level that lies clear of the other bands, so no split-off energy is given.", "Spins at the valence edge: the band's two branches lie within 1 meV of each other. Near Γ they have no splitting that is linear in k, or one with a coefficient under 0.05 eV Å.", "Spins at the conduction edge: the band's two branches lie within 1 meV of each other. Near Γ they have no splitting that is linear in k, or one with a coefficient under 0.05 eV Å. The fit gives about 0.006, which is too small to be resolved here."]}, "run_times": {"this_property": ["r²SCAN+SOC single point with band energies (24 atoms, 36 k-points, with a search for the band edges over many further k-points): 47 s on 16 vCPUs (AMD EPYC)."]}}